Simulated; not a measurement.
{"formula": "Hf5Ir2In4", "space_group": "Pbam", "property": "Mössbauer parameters", "of": {"nucleus": "193Ir"}, "method": {"name": "r²SCAN", "program": "dft", "known_error": "These runs use's own PAW data, which differ from the ground state's."}, "notes": ["Spin–orbit coupling is left out, which can move the gradients at and beside Hf, Ir and In. In our tests it moved some heavy elements' by next to nothing, and Bi's in Bi₂Se₃ by over half."], "structure": {"cell": {"a": 7.605, "b": 17.437, "c": 3.358}, "sites": [["Hf", "2a", 0, 0, 0], ["Hf", "4g", 0.1404, 0.4197, 0], ["Hf", "4g", 0.2359, 0.7232, 0], ["Ir", "4h", 0.0531, 0.3071, 0.5], ["In", "4h", 0.0562, 0.8519, 0.5], ["In", "4h", 0.1979, 0.5663, 0.5]], "relaxed_in": "r²SCAN", "starting_structure": "a guess, made by putting other elements into another crystal's structure, and relaxing or resizing it with learned potentials"}, "values": {"sites": {"Ir": {"isomer_shift_mm_per_s": 1.73, "quadrupole_splitting_mm_per_s": 4.11, "Vzz_1e21_V_per_m2": 26.2, "asymmetry": 0.31, "Vzz_axis": "along c"}}}, "ground_state": {"method": "r²SCAN", "program": "dft", "energy_above_hull_meV_per_atom": 0, "magnetic_order": "none"}, "notes_on_the_results": {"notes": ["The parameters are for atoms at rest. Velocities are for the γ ray of 73 keV. The splitting has the sign of eQVzz, for the ground level's tabulated quadrupole moment Q of +751 mb (Stone, IAEA, INDC(NDS)-0833, 2021).", "By Löwdin's projections in the DFT code, Ir's d orbitals hold 7.98 electrons, and dxy + dx²−y² − (dxz + dyz)/2 − dz² is −0.02, with z along the axis of Vzz. These counts move charge from anions to cations, so they compare only between sites with like neighbours, and to about 0.03 electron. A positive imbalance makes Vzz more positive, but uneven p orbitals, which aren't counted, often outweigh it.", "The isomer shift is against Ir metal, from the density at the nucleus by a straight line that is fitted to the measured shifts of 7 sites. So few sites make the known error itself unsure, and five of them are complex ions, which we calculated in salts of our own choice."]}, "run_times": {"this_property": ["r²SCAN single point with electric field gradients (22 atoms, 420 k-points): 2.0 min on 16 vCPUs (Intel Xeon).", "r²SCAN single point with electric field gradients on a coarser k-mesh as a check (22 atoms, 200 k-points): 2.7 min on 4 vCPUs (Intel Xeon).", "r²SCAN single point (22 atoms, 200 k-points): 67 s on 16 vCPUs (Intel Xeon).", "Together these used 61 vCPU-minutes."]}}